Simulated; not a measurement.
{"formula": "(C4H6O4)(CH4N2S)2", "space_group": "P-1", "property": "refractive index and optical absorption", "method": {"name": "r²SCAN+rVV10 by independent particles, moved to HSE06's gap, without excitons, local fields, phonons or spin–orbit coupling", "program": "dft", "known_error": "In our tests on three crystals of molecules or rare-gas atoms the refractive index was 6 to 9% too high, partly because their relaxed cells are denser than the measured ones."}, "notes": ["Local fields, which are strong in a molecule or a molecular ion, would lower the index most along its bonds, and can halve the birefringence, though they hardly changed a carbonate's.", "The onsets rest on HSE06's gap, which is too narrow in such crystals, and leave out excitons, which lower a real edge and so take back much of that error, or reverse it. In our two tests, that gap lay 0.3 and 0.4 eV above the measured edge of absorption.", "Coordinates of k are in the reciprocal axes of the conventional cell.", "The remaining notes are on the crystal's structure and ground state.", "In a crystal of molecules, the gap in r²SCAN+rVV10 was typically 35 to 45% narrower than by G₀W₀ in our tests."], "values": {"refractive_index_at_long_wavelengths": 1.7, "electronic_permittivity": 2.9, "refractive_index_at_589_nm": 1.74, "refractive_index_at_589_nm_by_polarisation": {"at 28° from b": 1.6, "at 39° from c": 1.77, "at 41° from a": 1.84}, "birefringence_at_long_wavelengths": 0.238, "birefringence_at_589_nm": 0.244, "abbe_number": 24, "onset_of_direct_absorption_at_1_per_μm_eV": 3.76, "onset_above_band_gap_eV": 0.09, "onset_of_direct_absorption_at_10_per_μm_eV": 3.87, "direct_absorption_at_589_nm_per_μm": 0, "efficiency_of_an_ideal_solar_cell_0.5_μm_thick_by_direct_absorption_percent": 0.4}, "structure": {"cell": {"a": 5.942, "b": 7.294, "c": 8.393, "alpha": 99.75, "beta": 109.25, "gamma": 113.06}, "sites": [["C", "2i", 0.0252, 0.0967, 0.2968], ["C", "2i", 0.0689, 0.4108, 0.7729], ["C", "2i", 0.4175, 0.007, 0.9115], ["H", "2i", 0.0712, 0.2365, 0.3998], ["H", "2i", 0.0673, 0.7284, 0.0635], ["H", "2i", 0.0686, 0.0458, 0.6732], ["H", "2i", 0.2069, 0.1129, 0.2827], ["H", "2i", 0.2118, 0.613, 0.4613], ["H", "2i", 0.2866, 0.4024, 1.0156], ["H", "2i", 0.3434, 0.7256, 0.3219], ["O", "2i", 0.1574, 0.9176, 0.8749], ["O", "2i", 0.4816, 0.9082, 0.1777], ["N", "2i", 0.0988, 0.3592, 0.9199], ["N", "2i", 0.1824, 0.6495, 0.347], ["S", "2i", 0.3448, 0.548, 0.7364]], "relaxed_in": "r²SCAN+rVV10", "starting_structure": "a measured one from the Crystallography Open Database"}, "ground_state": {"method": "r²SCAN+rVV10", "program": "dft", "energy_above_hull_meV_per_atom": 149, "magnetic_order": "none"}, "notes_on_the_results": {"notes": ["Every transition is moved up by 0.95 eV, which makes the least direct gap 3.68 eV, as in HSE06. That is also its band gap, to within 0.02 eV.", "The transition across r²SCAN+rVV10's least direct gap, at the zone-boundary point k = (−0.5, 0.5, 0.5), is weak: its Kane energy 2|p|²/m is 0.02 eV, as a mean over polarisations. The first transition at that point whose mean Kane energy is 1 eV or more lies 1.75 eV higher.", "Some polarisation reaches 1 per μm at 3.72 eV, and at 3.85 eV all of them do, a spread of 0.13 eV. The first polarisation lies at 48° from b and the last at 23° from c, 84° apart.", "Up to 11 eV, the mean ε₂, smoothed by 0.1 eV, has peaks of 1.4 at 4.0 eV, 3.3 at 6.5 eV, 2.0 at 8.2 eV and 2.7 at 9.9 eV."]}, "run_times": {"this_property": ["HSE06 single point with band energies (30 atoms, 36 k-points, bands at 7 k-points): 17 s on 16 vCPUs (AMD EPYC).", "r²SCAN+rVV10 single point with independent-particle optics (30 atoms, 60 k-points, 30-point k-mesh for the optics, 120 bands, k·p interpolation between the k-points): 24 s on 16 vCPUs (AMD EPYC).", "r²SCAN+rVV10 single point with independent-particle optics (30 atoms, 60 k-points, 1 k-point for the optics, 43 empty bands): 19 s on 16 vCPUs (AMD EPYC).", "Together these used 16 vCPU-minutes."]}}